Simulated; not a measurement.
{"formula": "ZrPd6Cu", "space_group": "P4/mmm", "property": "optical response and colour of a metal", "method": {"name": "r²SCAN", "program": "dft", "known_error": "In our tests on 21 metals, its reflectance near 633 nm missed the measured one by 4 percentage points in the median, but by 19 to 28 in copper, TiN and AuAl₂, and in an earlier test by 38 in VN."}, "notes": ["The spectrum is that of independent particles, without local fields or spin–orbit coupling. The free electrons' damping isn't calculated, but taken as 0.1 eV. The transitions between bands are smeared by 0.1 eV, and their lifetimes, which would smooth peaks and dips, are left out.", "A reflectance is a flat surface's at normal incidence, and the colour is that of its mirror reflection in daylight. They and ε are means over polarisations. The film is free-standing and has that mean ε, and the sunlight is AM1.5G. The sphere is far smaller than the wavelength, and a value for a range is a mean over photon energy. The dip is the lowest clear local minimum from 390 to 750 nm, and its place is only rough.", "The lowest plasmon is taken as the first energy at which ε₁ rises through zero with an ε₂ under 2, or under 5 if that zero is sharp. The strongest peak of energy loss can lie far higher. Over 8 eV ε₁ often grazes zero, so the plasmon can be many eV wide, and another zero could have counted. Its energy hasn't been tested against measurement."], "structure": {"cell": {"a": 5.558, "c": 3.922}, "sites": [["Zr", "1a", 0, 0, 0], ["Pd", "2f", 0, 0.5, 0], ["Pd", "4k", 0.2544, 0.2544, 0.5], ["Cu", "1c", 0.5, 0.5, 0]], "relaxed_in": "r²SCAN", "starting_structure": "a calculated one from the Alexandria database"}, "values": {"unscreened_plasma_energy_of_free_electrons_eV": 4.33, "least_unscreened_plasma_energy_over_polarisations_eV": 3.92, "polarisation_of_plasmon_and_onset": "across c", "lowest_plasmon_eV": 9.27, "interband_onset_eV": null, "reflectance_percent": {"450 nm": 61, "550 nm": 57, "633 nm": 55, "650 nm": 53}, "permittivity_at_633_nm": {"ε1": 10, "ε2": 27}, "dip_in_reflectance": {"wavelength_nm": 740, "reflectance_percent": 48}, "interband_ε2": {"0.5 eV": 43, "0.75 eV": 35, "1 eV": 44, "1.25 eV": 27, "1.5 eV": 19, "2 eV": 28, "3 eV": 18, "5 eV": 6.4}, "colour_CIELAB": {"L*": 80, "a*": 0, "b*": -4, "C*": 4}, "sunlight_absorbed_by_an_opaque_piece_percent": 41, "daylight_through_a_10_nm_film_percent": 15, "width_of_hyperbolic_range_eV": 0.0, "absorption_of_a_small_sphere_in_water_um2_per_um3": {"400 to 700 nm": 10, "700 to 1350 nm": 5.4}, "mean_interband_ε2_from_800_to_2500_nm": 33}, "ground_state": {"method": "r²SCAN", "program": "dft", "energy_above_hull_meV_per_atom": 21, "magnetic_order": "none"}, "notes_on_the_results": {"notes": ["The free electrons' plasma energy is 4.33 eV (4.5 across c and 3.9 along c). The plasmon is given for light polarised across c, where the crystal conducts best. That polarisation's ε₁ first rises through zero at 1.44 eV, but with an ε₂ of 21 that is too damped to count as a plasmon. The lowest zero that is sharp, or has little loss, is the plasmon at 9.27 eV.", "Up to 8 eV, the mean ε₂ of the transitions between bands has a local peak of 28 at 2.1 eV. For light polarised across c, the ε₂ of the transitions between bands is already over 1 at 0.3 eV, the lowest energy that is looked at, so no onset is given. A clear window, in which it stays under 1 just above the plasmon, is looked for only where the plasmon lies under 5 eV.", "At 633 nm, depending on the polarisation, it reflects 55% across c and 53% along c, a contrast of 3 points by the unrounded values.", "Between 0.5 and 5 eV, a small sphere of it in water absorbs with its most prominent peak at 1.56 eV, where its cross-section for each volume is 8.2 μm² per μm³ and ε is 0.30 + 18i for the polarisation that absorbs most. By 5 eV that cross-section has risen further, to 81. The sphere's plasmon needs ε₁ near −3.5 and a small ε₂.", "From 0.71 eV to 1.03 eV, ε₁ is negative for one polarisation and positive for another, and that is the widest of several such stretches. But to count as hyperbolic it has to be larger in size than ε₂ in both, and no such range is 0.05 eV wide. Within that stretch it comes nearest at 0.78 eV, where ε is −9.7 + 39i across c and 9.6 + 40i along c."]}, "run_times": {"this_property": ["r²SCAN single point with independent-particle optics (8 atoms, 504 k-points, 73 empty bands, k·p interpolation between the k-points): 53 min on 4 vCPUs (AMD EPYC)."]}}